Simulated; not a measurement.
{"formula": "CuIn5Te8", "space_group": "C2", "property": "spin–orbit splittings at the band edges", "method": {"name": "r²SCAN with spin–orbit coupling", "program": "dft", "known_error": "In our tests on 11 semiconductors with no atom heavier than tellurium, r²SCAN's split-off energies were typically 5% under the measured ones (in Carrier and Wei, arXiv:cond-mat/0403409), while its gaps are usually too narrow, and its spin splittings have had only one test against measurement (Sakano et al., arXiv:1205.3005)."}, "notes": ["The bands, and so the gap, were made self-consistent with spin–orbit coupling, with no atom moved.", "Coordinates of k are in the reciprocal axes of the conventional cell.", "The remaining notes are on the crystal's structure and ground state.", "r²SCAN+rVV10 puts Cu's and Ag's filled d levels too high, so such a compound's gap is typically 0.6 to 1.1 eV too narrow, and can close.", "With spin–orbit coupling a gap in r²SCAN+rVV10 is usually too narrow, so it needn't be nearer the real one than the gap without."], "caution": "Some of these results are doubtful; see the notes after them.", "structure": {"cell": {"a": 8.762, "b": 12.396, "c": 8.753, "beta": 90.08}, "sites": [["Cu", "2a", 0, 0, 0], ["In", "2a", 0, 0.4883, 0], ["In", "2b", 0, 0.0085, 0.5], ["In", "2b", 0, 0.498, 0.5], ["In", "4c", 0.2384, 0.2486, 0.7585], ["Te", "4c", 0.0242, 0.6371, 0.7525], ["Te", "4c", 0.0275, 0.1271, 0.2319], ["Te", "4c", 0.2306, 0.8715, 0.9768], ["Te", "4c", 0.2476, 0.8598, 0.5271]], "relaxed_in": "r²SCAN+rVV10", "starting_structure": "a calculated one from the Materials Project"}, "values": {"r²SCAN_gap_without_the_coupling_eV": 0.56, "r²SCAN_gap_with_the_coupling_eV": 0.42, "valence_top_at": "near k = (0, 0, 0.01)", "conduction_bottom_at": "near k = (0, 0, 0.01)", "valence_split_off_energy_eV": 0.46, "valence_spin_splitting_meV": 0, "valence_spin_splitting_coefficient_α_eV_Å": 0.28, "conduction_spin_splitting_meV": 7, "conduction_spin_splitting_coefficient_α_eV_Å": 0.46}, "measured": ["Measured on CuIn5Te8 (alloy, I-42m): band gap 0.94 eV (UV-vis absorption)."], "ground_state": {"method": "r²SCAN+rVV10", "program": "dft", "energy_above_hull_meV_per_atom": 0, "magnetic_order": "none"}, "notes_on_the_results": {"notes": ["r²SCAN's gap with the coupling, 0.42 eV, is well under HSE06's with spin–orbit coupling, 0.78, which can make the spin splittings many times too large.", "Without the coupling, the valence edge at Γ has three levels within 132 meV. With it, the second pair of levels there lies 74 meV lower than the first, and the third 503 meV lower. That fits one threefold level which the crystal field has split, with a split-off energy of 456 meV, though the levels' orbitals weren't examined.", "Without the coupling, the conduction edge isn't a threefold level that lies clear of the other bands, so it gets no split-off energy.", "Spins at the valence edge: the band's two branches lie within 1 meV of each other. Near Γ they part by 2αk, with a linear coefficient α of 0.28 eV Å roughly along [1 0 0], 0.15 along [0 1 0], and 0.08 at right angles to both. The spins mix Rashba's pattern with Dresselhaus's. Their component along any one axis makes up at most 66% of their squared length, with each direction of k weighted by its splitting squared. Rashba's pattern makes up 19% of the spins' squared length, with the same weights.", "Spins at the conduction edge: the band's two branches lie 6.8 meV apart. The edge lies 0.007 Å⁻¹ from Γ, where time reversal makes them meet, and 1.4 meV lower than the band there. Near Γ they part by 2αk, with a linear coefficient α of 0.46 eV Å roughly along [1 0 −3], 0.12 along [0 1 0], and 0.06 at right angles to both. The spins keep mostly to one axis, roughly along [1 0 0]. Their component along it makes up 92% of their squared length, with each direction of k weighted by its splitting squared. Rashba's pattern makes up 32% of the spins' squared length, with the same weights.", "The remaining notes are on the crystal's structure and ground state.", "Only estimates put some other structures of this formula higher, so one may still be lower. They rest partly on a stored DFT result in the DFT code's r²SCAN, shifted by a fit to the scale of the DFT code's r²SCAN+rVV10, and partly on a structure that a learned potential relaxed, and DFT didn't."]}, "run_times": {"this_property": ["r²SCAN single point, 2 runs (14 atoms): 23 s (3×3×3 k-mesh) and 54 s (72 k-points) on 4 vCPUs (AMD EPYC).", "r²SCAN single point with band energies, 2 runs (14 atoms, 48 k-points): 16 s (bands at 21 k-points) and 33 s (bands at 87 k-points) on 16 vCPUs (AMD EPYC).", "r²SCAN+SOC single point with band energies (14 atoms, 36 k-points, with a search for the band edges over many further k-points): 99 s on 16 vCPUs (AMD EPYC).", "Together these used 45 vCPU-minutes."]}}